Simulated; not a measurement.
{"material": "NbCr₂ on diamond(110)", "family": "contacts to diamond", "design": {"semiconductor": "diamond", "face": "(110)", "contact": "NbCr2", "termination": null}, "name": "NbCr₂ on diamond(110)", "semiconductor": "diamond", "semiconductor_face": "(110)", "contact": "NbCr2", "contact_structure": "relaxed from COD 1524739", "contact_space_group": "Fd-3m", "spin": "none, so any magnetic order is left out", "terminating_element": null, "segregated_element": null, "method": "Periodic cells of alternating semiconductor and contact, each with two interfaces and its own orientation of the contact, which takes the strain. The learned potential PET-MAD chose each cell's endings and arrangement. Our DFT code then relaxed all but the semiconductor's middle in r²SCAN (PAW, 480 eV). A barrier joins r²SCAN's Fermi level to the bulk's HSE06 band edges through the electrostatic potential in that middle, with spin–orbit coupling in the valence edge. It and the interface energy are means of the cell's two interfaces. The interface energy is against the bulk semiconductor and the strained contact, whose strain energy is the learned potential's, at the chemical potentials given, which are in the middle of any range that is left free, and against the pure element for any added atoms. That with no reservoir has each cell at the potentials that favour it least, of those that the two crystals allow. A relaxation has settled once its forces are under 0.12 eV/Å and the next step promises under 0.03 eV, or once they are under 0.35 eV/Å and two steps have gained under 0.03 eV.", "check_against_measurements": {"summary": "This method failed its comparison with measurements on such contacts. Against published hole barriers of 38 contacts on bare or terminated diamond, it was 0.62 eV off (root mean square), and 0.31 eV too high on average. The difference between two contacts or terminations was 0.66 eV off, which ties with the 0.67 eV of predicting none. Compounds and interface energies are unchecked. That comparison came before terminated faces were made to keep their order, and a rerun of most of those cases was no better. The calculated gap is 5.30 eV, against a measured 5.47 (as quoted by Baumann and Nemanich, Journal of Applied Physics 83, 2072, 1998). So these values are this method's, and aren't known to be a real contact's.", "properties": {}}, "notes": ["with one cell, the barrier is that of the arrangement found, and another search could give a different one", "every interface is clean and at 0 K; the search lets the outer 3 to 4 Å of each crystal mix, which for a reactive metal can take up most or all of the contact, as that may be only 11 Å thick", "the search is short and can miss the lowest arrangement, and the barriers have no image lowering or band bending", "the k-mesh is shifted to leave out the zone's centre, so states at a band's very edge aren't sampled; a negative barrier means that the Fermi level lies in the band, and its size is rough", "VASP supplied the band edges' small steps from the k-mesh to the true extrema, and the spin–orbit shift"], "electron_barrier_eV": 4.15, "hole_barrier_eV": 1.14, "hse06_band_gap_eV": 5.3, "interface_energy_J_per_m2": 3.36, "interface_energy_with_no_reservoir_J_per_m2": 3.36, "values_are": "means over the cells", "cells_without_a_result": 0, "barrier_standard_error_eV": 0.14, "barrier_standard_error_is": "from the 0.14 eV by which such a contact's cells usually scatter", "chemical_potentials_against_the_elements_eV": {"C": 0.0, "Nb": -0.04, "Cr": -0.02}, "cells": [{"contact_face": "(110)", "contact_strains_percent": [3.0, 3.0], "area_angstrom2": 35.9, "formula": "C104Cr20Nb10", "electron_barrier_eV": 4.15, "hole_barrier_eV": 1.14, "interface_energy_J_per_m2": 3.36, "k_mesh": [6, 4, 1], "largest_force_eV_per_angstrom": 0.292, "relaxation_settled": true, "thickest_mixed_layer_angstrom": 0.0, "contact_atoms": 30, "contact_atoms_over_3.6_angstrom_from_the_semiconductors": 18, "structure_from_the_learned_potential": {"lattice_angstrom": [[5.035, 0.0, 0.0], [0.0, 7.121, 0.0], [2.493, 3.57, 28.506]], "species": ["Cr", "Cr", "Nb", "Nb", "Cr", "Cr", "Cr", "C", "C", "C", "C", "C", "C", "C", "C", "C", "C", "C", "C", "C", "C", "C", "C", "C", "C", "C", "C", "C", "C", "C", "C", "C", "C", "C", "C", "C", "C", "C", "C", "C", "C", "C", "C", "C", "C", "C", "C", "C", "C", "C", "C", "C", "C", "C", "C", "C", "C", "C", "C", "C", "C", "C", "C", "C", "C", "C", "C", "C", "C", "C", "C", "C", "C", "C", "C", "C", "C", "C", "C", "C", "C", "C", "C", "C", "C", "C", "C", "C", "C", "C", "C", "C", "C", "C", "C", "C", "C", "C", "C", "C", "C", "C", "C", "C", "C", "C", "C", "C", "C", "C", "C", "Cr", "Cr", "Cr", "Nb", "Nb", "Cr", "Cr", "Cr", "Cr", "Nb", "Nb", "Cr", "Cr", "Cr", "Cr", "Nb", "Nb", "Cr", "Cr", "Cr", "Cr", "Nb", "Nb"], "cartesian_positions_angstrom": [[1.268, 6.256, -11.4], [3.788, 2.647, -11.3], [3.784, 0.002, -10.1], [1.27, 1.933, -10.089], [2.589, 4.357, -10.012], [4.976, 4.355, -10.015], [1.267, 6.297, -9.386], [3.785, 4.388, -8.187], [2.508, 3.58, -8.166], [0.026, 3.58, -8.17], [1.266, 4.452, -8.174], [1.267, 0.865, -8.123], [3.786, 0.844, -8.115], [5.027, 0.029, -8.093], [2.544, 0.032, -8.094], [2.52, 2.65, -6.951], [5.045, 2.652, -6.953], [3.783, 1.797, -6.95], [3.781, 5.348, -6.939], [1.264, 1.781, -6.919], [1.266, 5.351, -6.912], [5.038, 6.213, -6.895], [2.527, 6.218, -6.893], [2.52, 3.558, -5.678], [3.777, 4.446, -5.673], [-0.002, 3.557, -5.676], [1.259, 4.436, -5.667], [3.78, 0.894, -5.653], [0.001, -0.005, -5.651], [1.259, 0.89, -5.652], [2.521, 7.121, -5.648], [2.518, 2.675, -4.407], [3.775, 1.786, -4.4], [5.034, 2.671, -4.407], [3.777, 5.34, -4.401], [1.259, 5.33, -4.41], [0.002, 6.228, -4.395], [1.261, 1.785, -4.404], [2.514, 6.228, -4.396], [0.0, 0.0, -3.147], [3.777, 4.451, -3.147], [0.0, 3.561, -3.147], [3.777, 0.89, -3.147], [2.518, 0.0, -3.147], [1.259, 4.451, -3.147], [2.518, 3.561, -3.147], [1.259, 0.89, -3.147], [1.259, 1.78, -1.888], [0.0, 6.231, -1.888], [1.259, 5.341, -1.888], [0.0, 2.67, -1.888], [3.777, 1.78, -1.888], [2.518, 6.231, -1.888], [3.777, 5.341, -1.888], [2.518, 2.67, -1.888], [2.518, 3.561, -0.629], [1.259, 0.89, -0.629], [2.518, 0.0, -0.629], [1.259, 4.451, -0.629], [0.0, 3.561, -0.629], [3.777, 0.89, -0.629], [0.0, 0.0, -0.629], [3.777, 4.451, -0.629], [3.777, 5.341, 0.629], [2.518, 2.67, 0.629], [3.777, 1.78, 0.629], [2.518, 6.231, 0.629], [1.259, 5.341, 0.629], [0.0, 2.67, 0.629], [1.259, 1.78, 0.629], [0.0, 6.231, 0.629], [0.0, 0.0, 1.888], [3.777, 4.451, 1.888], [0.0, 3.561, 1.888], [3.777, 0.89, 1.888], [2.518, 0.0, 1.888], [1.259, 4.451, 1.888], [2.518, 3.561, 1.888], [1.259, 0.89, 1.888], [1.259, 1.78, 3.147], [0.0, 6.231, 3.147], [1.259, 5.341, 3.147], [0.0, 2.67, 3.147], [3.777, 1.78, 3.147], [2.518, 6.231, 3.147], [3.777, 5.341, 3.147], [2.518, 2.67, 3.147], [0.007, 3.556, 4.398], [3.779, 4.449, 4.393], [2.512, 3.562, 4.393], [1.258, 4.459, 4.4], [3.774, 0.888, 4.408], [2.52, -0.006, 4.412], [1.258, 0.874, 4.405], [5.029, -0.003, 4.416], [0.017, 2.651, 5.643], [2.513, 2.66, 5.64], [3.778, 1.8, 5.657], [3.778, 5.342, 5.664], [1.268, 1.772, 5.677], [5.034, 6.215, 5.696], [2.529, 6.226, 5.702], [1.268, 5.362, 5.695], [0.017, 3.601, 6.838], [2.497, 3.592, 6.845], [1.26, 4.414, 6.869], [3.77, 4.428, 6.87], [5.019, 0.022, 6.916], [3.779, 0.894, 6.916], [2.538, 0.025, 6.923], [1.26, 0.827, 6.936], [3.779, 2.74, 8.134], [0.064, 0.798, 8.76], [2.448, 0.801, 8.762], [3.77, 5.498, 8.831], [1.255, 3.566, 8.849], [1.253, 6.218, 10.06], [3.771, 2.7, 10.158], [5.039, 4.549, 11.242], [2.498, 4.551, 11.243], [3.77, 0.074, 11.225], [1.251, 1.808, 11.229], [1.249, 6.321, 12.444], [3.767, 2.757, 12.485], [2.502, 0.961, 13.631], [5.033, 0.96, 13.631], [1.247, 3.652, 13.629], [3.766, 5.435, 13.628], [3.765, 2.757, 14.779], [1.248, 6.325, 14.817], [5.035, 4.554, 16.014], [2.493, 4.554, 16.013], [3.766, 0.073, 16.037], [1.246, 1.807, 16.035]]}, "structure_relaxed_in_r2scan": {"lattice_angstrom": [[5.035, 0.0, 0.0], [0.0, 7.121, 0.0], [2.514, 3.523, 28.467]], "species": ["Cr", "Cr", "Nb", "Nb", "Cr", "Cr", "Cr", "C", "C", "C", "C", "C", "C", "C", "C", "C", "C", "C", "C", "C", "C", "C", "C", "C", "C", "C", "C", "C", "C", "C", "C", "C", "C", "C", "C", "C", "C", "C", "C", "C", "C", "C", "C", "C", "C", "C", "C", "C", "C", "C", "C", "C", "C", "C", "C", "C", "C", "C", "C", "C", "C", "C", "C", "C", "C", "C", "C", "C", "C", "C", "C", "C", "C", "C", "C", "C", "C", "C", "C", "C", "C", "C", "C", "C", "C", "C", "C", "C", "C", "C", "C", "C", "C", "C", "C", "C", "C", "C", "C", "C", "C", "C", "C", "C", "C", "C", "C", "C", "C", "C", "C", "Cr", "Cr", "Cr", "Nb", "Nb", "Cr", "Cr", "Cr", "Cr", "Nb", "Nb", "Cr", "Cr", "Cr", "Cr", "Nb", "Nb", "Cr", "Cr", "Cr", "Cr", "Nb", "Nb"], "cartesian_positions_angstrom": [[1.256, 6.382, -11.426], [3.774, 2.798, -11.302], [3.773, 0.11, -10.139], [1.256, 2.101, -10.06], [2.599, 4.47, -10.006], [4.947, 4.469, -10.006], [1.255, 6.374, -9.406], [3.773, 4.404, -8.192], [2.489, 3.586, -8.188], [0.022, 3.586, -8.188], [1.255, 4.482, -8.174], [1.254, 0.885, -8.148], [3.773, 0.864, -8.133], [5.019, 0.034, -8.089], [2.526, 0.035, -8.089], [2.51, 2.665, -6.958], [5.039, 2.664, -6.959], [3.774, 1.804, -6.954], [3.774, 5.343, -6.944], [1.257, 1.79, -6.919], [1.258, 5.366, -6.914], [5.027, 6.224, -6.902], [2.523, 6.226, -6.902], [2.516, 3.567, -5.681], [3.778, 4.449, -5.674], [0.002, 3.564, -5.68], [1.258, 4.456, -5.667], [3.775, 0.902, -5.662], [-0.008, 0.009, -5.655], [1.256, 0.896, -5.657], [2.521, 7.132, -5.654], [2.519, 2.677, -4.415], [3.778, 1.79, -4.406], [5.038, 2.674, -4.414], [3.779, 5.347, -4.405], [1.262, 5.346, -4.401], [0.002, 6.238, -4.406], [1.262, 1.786, -4.402], [2.521, 6.238, -4.406], [0.0, 0.0, -3.147], [3.777, 4.451, -3.147], [0.0, 3.561, -3.147], [3.777, 0.89, -3.147], [2.518, 0.0, -3.147], [1.259, 4.451, -3.147], [2.518, 3.561, -3.147], [1.259, 0.89, -3.147], [1.259, 1.78, -1.888], [0.0, 6.231, -1.888], [1.259, 5.341, -1.888], [0.0, 2.67, -1.888], [3.777, 1.78, -1.888], [2.518, 6.231, -1.888], [3.777, 5.341, -1.888], [2.518, 2.67, -1.888], [2.518, 3.561, -0.629], [1.259, 0.89, -0.629], [2.518, 0.0, -0.629], [1.259, 4.451, -0.629], [0.0, 3.561, -0.629], [3.777, 0.89, -0.629], [0.0, 0.0, -0.629], [3.777, 4.451, -0.629], [3.777, 5.341, 0.629], [2.518, 2.67, 0.629], [3.777, 1.78, 0.629], [2.518, 6.231, 0.629], [1.259, 5.341, 0.629], [0.0, 2.67, 0.629], [1.259, 1.78, 0.629], [0.0, 6.231, 0.629], [0.0, 0.0, 1.888], [3.777, 4.451, 1.888], [0.0, 3.561, 1.888], [3.777, 0.89, 1.888], [2.518, 0.0, 1.888], [1.259, 4.451, 1.888], [2.518, 3.561, 1.888], [1.259, 0.89, 1.888], [1.259, 1.78, 3.147], [0.0, 6.231, 3.147], [1.259, 5.341, 3.147], [0.0, 2.67, 3.147], [3.777, 1.78, 3.147], [2.518, 6.231, 3.147], [3.777, 5.341, 3.147], [2.518, 2.67, 3.147], [0.006, 3.569, 4.391], [3.771, 4.45, 4.402], [2.508, 3.561, 4.395], [1.26, 4.461, 4.405], [3.779, 0.886, 4.413], [2.52, -0.001, 4.417], [1.263, 0.886, 4.419], [5.04, 0.001, 4.416], [0.004, 2.665, 5.642], [2.509, 2.661, 5.647], [3.776, 1.802, 5.656], [3.772, 5.342, 5.664], [1.255, 1.781, 5.689], [5.023, 6.22, 5.696], [2.522, 6.221, 5.698], [1.255, 5.361, 5.698], [0.008, 3.591, 6.833], [2.497, 3.589, 6.834], [1.253, 4.424, 6.88], [3.769, 4.437, 6.893], [5.003, 0.019, 6.927], [3.768, 0.915, 6.914], [2.536, 0.017, 6.93], [1.253, 0.837, 6.933], [3.771, 2.807, 8.152], [0.08, 0.9, 8.748], [2.425, 0.9, 8.748], [3.77, 5.658, 8.799], [1.252, 3.658, 8.88], [1.253, 6.344, 10.042], [3.77, 2.804, 10.175], [5.043, 4.649, 11.212], [2.498, 4.649, 11.212], [3.771, 0.17, 11.236], [1.253, 1.917, 11.221], [1.252, 6.423, 12.431], [3.77, 2.883, 12.467], [2.507, 1.073, 13.606], [5.033, 1.074, 13.606], [1.252, 3.787, 13.605], [3.77, 5.544, 13.606], [3.77, 2.874, 14.742], [1.252, 6.416, 14.783], [5.041, 4.633, 15.997], [2.499, 4.633, 15.997], [3.77, 0.159, 15.977], [1.252, 1.906, 15.99]]}}], "run_times": ["structure search with the learned potential PET-MAD (134 atoms): 927 s on 16 vCPUs (AMD EPYC).", "r²SCAN relaxation in our DFT code (134 atoms): 346 s on 16 vCPUs (AMD EPYC).", "r²SCAN single point in our DFT code (134 atoms): 520 s on 16 vCPUs (Intel Xeon)."]}